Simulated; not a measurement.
{"formula": "Sr2VF7", "space_group": "P2_1/c", "property": "relaxed structure and formation energy", "method": {"name": "r²SCAN+U (U = 1 eV on V)", "program": "dft", "known_error": "On oxides and halides with a U in our tests, it missed measured formation enthalpies by 0.03 eV per atom and volumes by 1% on average. Its competing phases and elements may have used any of our builds. Put on one zero, their energies agreed within 0.13 meV per atom in nine of ten, but about one magnetic run in fifty ended in another state."}, "notes": ["A learned potential took the relaxation's first steps, and DFT finished it. No distortion of lower symmetry was looked for, except any that an order of spins or orbitals brings, so the crystal may be unstable against one.", "The hull is built from a list of measured and predicted phases of these elements, in the same method. Most of those were relaxed by a learned potential and then loosely by DFT, which in a few left the potential's cell as it was.", "The energies of the metals with a U, and of O₂, F₂ and Cl₂, each have a shift that is fitted to measured formation enthalpies.", "In our tests on fluorides of Cr and Co, the method favoured the metal's higher valence by about 0.2 eV per metal atom, which bears on the energy above the hull.", "A label such as Sr1 counts that element's sites, in the structure's order.", "The formation energy is relative to fcc Sr (ferromagnetic in r²SCAN, unlike the real metal; the moments lower that metal by about 8 meV per Sr atom), V's fitted energy and F₂'s fitted energy.", "Our list of phases has no other structure of this formula, so none was compared.", "In our tests on five chlorides and bromides, the gap in r²SCAN with a U was up to 1.5 eV too narrow. We have tested no fluoride, whose gap may be several eV too narrow.", "r²SCAN+U can choose the wrong magnetic order, or give one to a crystal that really has none."], "caution": "Some of these results are doubtful; see the notes after them.", "structure": {"cell": {"a": 5.375, "b": 12.08, "c": 8.149, "beta": 90.5}, "sites": [["Sr", "4e", 0.2368, 0.0609, 0.3206], ["Sr", "4e", 0.2353, 0.7187, 0.4499], ["V", "4e", 0.2815, 0.126, 0.7807], ["F", "4e", 0.0215, 0.1056, 0.594], ["F", "4e", 0.0223, 0.248, 0.3009], ["F", "4e", 0.1935, 0.1311, 0.0174], ["F", "4e", 0.2071, 0.5363, 0.2831], ["F", "4e", 0.4002, 0.5739, 0.6274], ["F", "4e", 0.4854, 0.2328, 0.2928], ["F", "4e", 0.4877, 0.1062, 0.5765]], "relaxed_in": "r²SCAN+U (U = 1 eV on V)", "before_relaxation": {"source": "a guess, made by putting other elements into another crystal's structure, and relaxing or resizing it with learned potentials", "space_group": "P2_1/c", "cell": {"a": 5.389, "b": 12.047, "c": 8.164, "beta": 90.45}, "sites": [["Sr", "4e", 0.2352, 0.0604, 0.3217], ["Sr", "4e", 0.2367, 0.7189, 0.4528], ["V", "4e", 0.279, 0.1277, 0.7785], ["F", "4e", 0.0197, 0.1068, 0.5918], ["F", "4e", 0.0208, 0.2469, 0.2981], ["F", "4e", 0.1939, 0.1335, 0.0142], ["F", "4e", 0.2026, 0.534, 0.2836], ["F", "4e", 0.4018, 0.5745, 0.6305], ["F", "4e", 0.484, 0.2316, 0.2891], ["F", "4e", 0.4848, 0.1068, 0.5748]]}}, "values": {"formation_energy_eV_per_atom": -3.856, "energy_above_hull_meV_per_atom": 0, "band_gap_eV": 2.65, "gap_is_direct": false, "least_direct_gap_eV": 2.69, "density_g_per_cm3": 4.51, "volume_Å3_per_atom": 13.23, "magnetic_order": "ferromagnetic", "kind_of_order_is_decided_in_this_method": false, "net_moment_μB_per_formula_unit": 2.0, "dimensions_of_bonding": 3, "is_polar": false, "nearest_neighbours_Å": {"V–F": 1.97, "Sr–F": 2.43}, "neighbours": {"Sr1": "10 F (9 at 2.43 to 2.64 and 1 at 3.13 Å)", "Sr2": "9 F at 2.43 to 2.63 Å [1 more F at 3.26 Å]", "V": "7 F at 1.97 to 2.07 Å", "F1, F2, F6 and F7": "1 V at 2.02 to 2.07 Å and 3 Sr at 2.48 to 2.64 Å", "F3 and F5": "1 V at 1.97 to 1.99 Å and 2 Sr at 2.43 to 2.62 Å", "F4": "1 V at 2.00 Å and 3 Sr (1 at 2.54, 1 at 2.59 and 1 at 3.13 Å)"}, "shortest_distances_of_other_pairs_Å": {"Sr–V": 3.54, "Sr–Sr": 3.85}, "lowest_mixture_of_other_formulas": [{"formula": "SrVF5", "space_group": "P2_1/c", "share_of_atoms": 0.7, "formation_energy_eV_per_atom": -3.672, "structure_is_from": "the Materials Project"}, {"formula": "SrF2", "space_group": "Fm-3m", "share_of_atoms": 0.3, "formation_energy_eV_per_atom": -4.254, "structure_is_from": "the Materials Project"}], "energy_above_that_mixture_meV_per_atom": -10}, "notes_on_the_results": {"notes": ["The lowest orders that were compared lie within 1 meV per magnetic atom of each other, so in this method the crystal would order only below about 10 K, if at all, unless other pairs of spins couple more strongly.", "Through its 10 F, Sr1 shares faces with 1 Sr and 1 V, edges with 6 Sr and 3 V, and corners with 3 Sr and 1 V. Through its 9 F, Sr2 shares a face with 1 Sr, edges with 6 Sr and 4 V, and corners with 1 Sr and 1 V. Through its 7 F, V shares a face with 1 Sr, edges with 7 Sr, and corners with 2 Sr.", "The relaxed crystal is itself among the listed phases, one built by analogy with a form of Sr₂InF₇.", "The magnetic order is undecided, since the lowest states are too close to rank with confidence.", "The gap depends on the order: in r²SCAN+U and on the same k-points, another state, with opposed spins and no net moment, has a gap that is 0.08 eV wider.", "Occupations of the d shells' natural orbitals, out of 1 for each spin, with U = 1 eV on V: V, majority 0.99 × 2, 0.18 × 2, 0.15 and minority 0.16, 0.15, 0.12, 0.07, 0.06.", "The electrons with a U may settle in several states, and this is the lowest that a search found in this cell.", "The band gap is indirect, from the zone-boundary point k = (0.5, 0, −0.5) to Γ. Both edges of the gap belong to the majority spin. The least direct gap within one spin lies at Γ. Here k is in the reciprocal axes of the conventional cell."]}, "run_times": {"relaxation_and_ground_state": ["The learned potential PET-OMat, first guess at the structure, which DFT may not use (40 atoms): 7 s on 4 vCPUs (Intel Xeon).", "r²SCAN+U single point, 23 runs: from 10 s (40 atoms, 24 k-points, light settings) to 1.9 min (40 atoms, 84 k-points, spin-polarised) on 16 vCPUs (AMD EPYC), summing to 11 min.", "r²SCAN+U search for the lowest filling of the orbitals, 2 runs (40 atoms, 6 k-points, spin-polarised, light settings): 40 to 43 s each on 4 vCPUs (AMD EPYC).", "r²SCAN+U relaxation (40 atoms, 24 k-points, spin-polarised, 5 steps): 34 s on 16 vCPUs (AMD EPYC).", "r²SCAN+U single point with band energies, 2 runs (40 atoms, 84 k-points, spin-polarised): 71 s (bands at 36 k-points) and 93 s (bands at 76 k-points) on 16 vCPUs (AMD EPYC).", "Together these used 4.0 vCPU-hours."]}}